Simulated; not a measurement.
{"formula": "TaNbRuPt", "space_group": "Pmmm", "property": "optical response and colour of a metal", "method": {"name": "r²SCAN", "program": "dft", "known_error": "In our tests on 21 metals, its reflectance near 633 nm missed the measured one by 4 percentage points in the median, but by 19 to 28 in copper, TiN and AuAl₂, and in an earlier test by 38 in VN."}, "notes": ["The spectrum is that of independent particles, without local fields or spin–orbit coupling. The free electrons' damping isn't calculated, but taken as 0.1 eV. The transitions between bands are smeared by 0.1 eV, and their lifetimes, which would smooth peaks and dips, are left out.", "A reflectance is a flat surface's at normal incidence, and the colour is that of its mirror reflection in daylight. They and ε are means over polarisations. The film is free-standing and has that mean ε, and the sunlight is AM1.5G. The sphere is far smaller than the wavelength, and a value for a range is a mean over photon energy.", "The lowest plasmon is taken as the first energy at which ε₁ rises through zero with an ε₂ under 2, or under 5 if that zero is sharp. The strongest peak of energy loss can lie far higher. Over 8 eV ε₁ often grazes zero, so the plasmon can be many eV wide, and another zero could have counted. Its energy hasn't been tested against measurement."], "values": {"unscreened_plasma_energy_of_free_electrons_eV": 7.1, "least_unscreened_plasma_energy_over_polarisations_eV": 6.93, "polarisation_of_plasmon_and_onset": "none, as they are those of the mean ε", "lowest_plasmon_eV": 13.45, "interband_onset_eV": null, "reflectance_percent": {"450 nm": 60, "550 nm": 59, "633 nm": 54, "650 nm": 53}, "permittivity_at_633_nm": {"ε1": 8.4, "ε2": 26}, "interband_ε2": {"0.5 eV": 69, "0.75 eV": 30, "1 eV": 16, "1.25 eV": 13, "1.5 eV": 17, "2 eV": 27, "3 eV": 21, "5 eV": 12}, "colour_CIELAB": {"L*": 81, "a*": -3, "b*": -2, "C*": 3}, "sunlight_absorbed_by_an_opaque_piece_percent": 36, "daylight_through_a_10_nm_film_percent": 14, "width_of_hyperbolic_range_eV": 0.0, "absorption_of_a_small_sphere_in_water_um2_per_um3": {"400 to 700 nm": 9.9, "700 to 1350 nm": 5.8}, "mean_interband_ε2_from_800_to_2500_nm": 24}, "structure": {"cell": {"a": 3.865, "b": 4.035, "c": 4.083}, "sites": [["Ta", "1a", 0, 0, 0], ["Nb", "1g", 0, 0.5, 0.5], ["Ru", "1d", 0.5, 0, 0.5], ["Pt", "1f", 0.5, 0.5, 0]], "relaxed_in": "r²SCAN", "starting_structure": "a calculated one from the Alexandria database"}, "ground_state": {"method": "r²SCAN", "program": "dft", "energy_above_hull_meV_per_atom": 80, "magnetic_order": "none"}, "notes_on_the_results": {"notes": ["The free electrons' plasma energy is 7.10 eV (7.2 along a, 7.1 along b and 6.9 along c). The mean ε₁ first rises through zero at 1.49 eV, but with an ε₂ of 18 that is too damped to count as a plasmon. The lowest zero that is sharp, or has little loss, is the plasmon at 13.45 eV.", "Up to 8 eV, the mean ε₂ of the transitions between bands has a local peak of 31 at 2.3 eV. It is already over 1 at 0.3 eV, the lowest energy that is looked at, so no onset is given. A clear window, in which it stays under 1 just above the plasmon, is looked for only where the plasmon lies under 5 eV.", "At 633 nm, depending on the polarisation, it reflects 51% along a, 56% along b and 56% along c, a contrast of 5 points.", "Between 0.5 and 5 eV, a small sphere of it in water absorbs with its most prominent peak at 1.41 eV, where its cross-section for each volume is 9.0 μm² per μm³ and ε is −5.2 + 14i for the polarisation that absorbs most. By 5 eV that cross-section has risen further, to 44. The sphere's plasmon needs ε₁ near −3.5 and a small ε₂.", "From 2.84 eV to 4.48 eV, ε₁ is negative for one polarisation and positive for another, and that is the widest of several such stretches. But to count as hyperbolic it has to be larger in size than ε₂ in both, and no such range is 0.05 eV wide. Within that stretch it comes nearest at 3.44 eV, where ε is 2.5 + 16i along a, −7.2 + 16i along b and −6.7 + 17i along c."]}, "run_times": {"this_property": ["r²SCAN single point with independent-particle optics (4 atoms, 896 k-points, 448-point k-mesh for the optics, 72 bands, k·p interpolation between the k-points): 56 s on 4 vCPUs (AMD EPYC)."]}}